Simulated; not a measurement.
{"formula": "Rb3TiCl4F2", "space_group": "I4/mmm", "property": "relaxed structure and formation energy", "method": {"name": "r²SCAN+U+rVV10 (U = 1.4 eV on Ti)", "program": "dft", "known_error": "On oxides and halides with a U in our tests, it missed measured formation enthalpies by 0.03 eV per atom and volumes by 2% on average. Its competing phases and elements may have used any of our builds. Put on one zero, their energies agreed within 0.13 meV per atom in nine of ten, but about one magnetic run in fifty ended in another state."}, "notes": ["A learned potential took the relaxation's first steps, and DFT finished it. No distortion of lower symmetry was looked for, except any that an order of spins or orbitals brings, so the crystal may be unstable against one.", "The hull is built from a list of measured and predicted phases of these elements, in the same method. Most of those were relaxed by a learned potential and then loosely by DFT, which in a few left the potential's cell as it was.", "The energies of the metals with a U, and of O₂, F₂ and Cl₂, each have a shift that is fitted to measured formation enthalpies.", "In our tests on fluorides of Cr and Co, the method favoured the metal's higher valence by about 0.2 eV per metal atom, which bears on the energy above the hull.", "A label such as Rb1 counts that element's sites, in the structure's order.", "The formation energy is relative to bcc Rb, Ti's fitted energy, Cl₂'s fitted energy and F₂'s fitted energy.", "Our list of phases has no other structure of this formula, so none was compared.", "Its gap is called direct or indirect in the zone of the magnetic cell, which is twice as large as the crystal's primitive cell and folds its bands.", "In our tests on five chlorides and bromides, the gap in r²SCAN with a U was up to 1.5 eV too narrow. We have tested no fluoride, whose gap may be several eV too narrow.", "r²SCAN+U+rVV10 can choose the wrong magnetic order, or give one to a crystal that really has none.", "A U can give moments to a compound with one d electron that really has none, as it does the metal SrVO₃, and VO₂, whose ions really pair."], "caution": "Some of these results are doubtful; see the notes after them.", "structure": {"cell": {"a": 7.837, "c": 8.944}, "sites": [["Rb", "2a", 0, 0, 0], ["Rb", "4d", 0, 0.5, 0.25], ["Ti", "2b", 0, 0, 0.5], ["Cl", "8h", 0.2756, 0.2756, 0], ["F", "4e", 0, 0, 0.2917]], "relaxed_in": "r²SCAN+U+rVV10 (U = 1.4 eV on Ti)", "before_relaxation": {"source": "a calculated one, made by putting other elements into a structure from the Materials Project or the Crystallography Open Database and relaxing it with the learned potential PET-OMat", "space_group": "I4/mmm", "cell": {"a": 7.966, "c": 9.18}, "sites": [["Rb", "2a", 0, 0, 0], ["Rb", "4d", 0, 0.5, 0.25], ["Ti", "2b", 0, 0, 0.5], ["Cl", "8h", 0.2788, 0.2788, 0], ["F", "4e", 0, 0, 0.2949]]}}, "values": {"formation_energy_eV_per_atom": -2.567, "energy_above_hull_meV_per_atom": 20, "band_gap_eV": 2.63, "gap_is_direct": true, "least_direct_gap_eV": 2.63, "density_g_per_cm3": 2.93, "volume_Å3_per_atom": 27.47, "magnetic_order": "antiferromagnetic", "kind_of_order_is_decided_in_this_method": false, "net_moment_μB_per_formula_unit": 0.0, "dimensions_of_bonding": 3, "is_polar": false, "nearest_neighbours_Å": {"Ti–F": 1.86, "Ti–Cl": 2.49, "Rb–F": 2.61, "Rb–Cl": 3.05}, "neighbours": {"Rb1": "2 F at 2.61 Å (180° apart) and 4 Cl at 3.05 Å [RbF₂Cl₄ octahedron]", "Rb2": "8 Cl at 3.57 Å [distorted RbCl₈ cube]", "Ti": "2 F at 1.86 Å (180° apart) and 4 Cl at 2.49 Å [TiF₂Cl₄ octahedron]", "Cl": "1 Ti at 2.49 Å and 5 Rb (1 at 3.05 and 4 at 3.57 Å)", "F": "1 Ti at 1.86 Å and 1 Rb at 2.61 Å"}, "lowest_mixture_of_other_formulas": [{"formula": "RbCl", "space_group": "Pm-3m", "share_of_atoms": 0.5, "formation_energy_eV_per_atom": -2.226, "structure_is_from": "the Materials Project"}, {"formula": "TiF3", "space_group": "C2/c", "share_of_atoms": 0.267, "formation_energy_eV_per_atom": -3.678, "structure_is_from": "the Materials Project"}, {"formula": "Rb3Ti2Cl9", "space_group": "Cmc2_1", "share_of_atoms": 0.233, "formation_energy_eV_per_atom": -2.116, "structure_is_by_analogy": true}], "energy_above_that_mixture_meV_per_atom": 20}, "notes_on_the_results": {"notes": ["The RbCl in the mixture lies 5 meV per atom below its usual form, which is in space group Fm-3m (COD 9009736).", "The magnetic order is undecided, since the lowest states are too close to rank with confidence. The spins lie 7.1 Å or more apart and hardly couple, so they would be paramagnetic at all but the lowest temperatures.", "The gap depends on the order: in r²SCAN+U+rVV10 and on the same k-points, another state, with a net moment of 1.0 μB per formula unit, has a gap that is 0.06 eV narrower.", "Occupations of the d shells' natural orbitals, out of 1 for each spin, with U = 1.4 eV on Ti: Ti, majority 0.99, 0.24, 0.19, 0.12 × 2 and minority 0.21, 0.19, 0.10 × 2, 0.05.", "The electrons with a U may settle in several states, and this is the lowest that a search found in this cell."]}, "run_times": {"relaxation_and_ground_state": ["r²SCAN+U+rVV10 single point, 9 runs: from 11 s (10 atoms, 32 k-points, spin-polarised) to 64 s (20 atoms, 16 k-points, spin-polarised, light settings) on 4 vCPUs (Intel Xeon), summing to 5.3 min.", "r²SCAN+U+rVV10 single point, 2 runs (spin-polarised): 8 s (10 atoms, 192 k-points) and 21 s (20 atoms, 96 k-points) on 16 vCPUs (Intel Xeon).", "r²SCAN+U+rVV10 search for the lowest filling of the orbitals, 2 runs (spin-polarised, light settings): 38 s (10 atoms, 2×2×2 k-mesh) and 54 s (20 atoms, 4 k-points) on 4 vCPUs (Intel Xeon).", "r²SCAN+U+rVV10 relaxation (10 atoms, 32 k-points, spin-polarised, 5 steps): 69 s on 4 vCPUs (Intel Xeon).", "r²SCAN+U+rVV10 single point with band energies, 2 runs (20 atoms, 96 k-points, spin-polarised): 27 s (bands at 13 k-points) and 62 s (bands at 42 k-points) on 16 vCPUs (Intel Xeon).", "Together these used 63 vCPU-minutes."]}}